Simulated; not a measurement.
{"guest": "H", "face": "Ir(111)", "about": "H on the face and between the atoms under it. That bears on whether it gathers at the face of a growing film of Ir, or is buried in it. The face was cut from the crystal with a = 3.86 Å.", "coverage": "1 H atom in the cell, or 1.7 on each nm²", "method": "Plane-wave PAW DFT in VASP 6.6.1, with its usual datasets at 450 eV. rev-vdW-DF2 made the structures, from the proposals of the learned potential PET-MAD. RPBE, BEEF-vdW and r²SCAN+rVV10 are single points on those, with all lengths scaled to each one's own lattice. The face is an ideal one, in a small cell with no other defect, and energies are electronic unless they say otherwise. The slab is Ir54, 11.1 Å thick with its lowest 18 atoms held, in a cell of 0.58 nm² by 24.6 Å. Its k-mesh is 3×3 for structures and 4×4 shifted for energies, which are extrapolated from a Gaussian smearing of 0.2 eV, and have a dipole correction. The slab's runs have no spin, and each state was tested for a magnet from one start in rev-vdW-DF2. Against rev-vdW-DF2's, lengths are +0.7% in RPBE, +0.6% in BEEF-vdW, -0.4% in r²SCAN+rVV10. A depth is measured from the surface that a ball of radius 4 Å traces as it rolls over the film's nuclei. An atom is on the face where that is negative, shallow down to 2.15 Å, and deep from there to 4.3 Å.", "search": "PET-MAD relaxed 99 starts of the atom, on the face and under it, and found 9 minima that leave the other atoms on their sites. DFT relaxed the lowest few of each zone, and also started in up to three shallow holes where PET-MAD has no minimum. A zone's state is the lowest that ended there. Any structure in which whole planes of the film had slid was set aside, even if lower, since these values are for the unfaulted film. PET-MAD then tried 6 bands between near minima, and 48 pushes of the atom. A top is the highest saddle that DFT converged on the lowest route that was found between two states, and was followed down on both sides. A route may begin at any site on the face whose depth is less than −0.8 Å, since moves along the face are taken to be easier. A lower state or route may exist, and a hop this near the face needn't have the bulk's barrier.", "known_errors": ["Our check against measurements, mostly quoted ones, had only lone atoms in pure metals, with no halogen and only two on a lattice site. It added the interstitials' zero-point energies. For the deepest H's energy against the enthalpy of solution in the bulk, in 14 cases (H), rev-vdW-DF2 was off by a mean 0.11 eV (24% of their mean size), and by 21% in the changes between them, which met our mark. The first figure is 42% in RPBE, 52% in BEEF-vdW and 23% in r²SCAN+rVV10. For the face's state against the deepest, beside the enthalpy of segregation, in 15 cases (C, S, Si and H), rev-vdW-DF2 was off by a mean 0.29 eV (23% of their mean size), and by 56% in the changes between them, which missed our mark. The first figure is 25% in RPBE, 25% in BEEF-vdW and 30% in r²SCAN+rVV10. Those on a lattice site were off by 0.70 eV (50%) and 0.75 eV (79%), against measurements that we had marked beforehand as weak.", "For the barriers against measured ones, most of which are of diffusion in the bulk and were set beside the inner hop's, in 15 cases (C, H, N and O), rev-vdW-DF2 was off by a mean 0.24 eV (18% of their mean size), and by 34% in the changes between them, which missed our mark. The first figure is 17% in RPBE, 19% in BEEF-vdW and 19% in r²SCAN+rVV10.", "In random samples, the differences between a case's states and tops moved by a mean 0.01 eV (1% of their mean size) and at most 0.10 eV, in 174 cases, with two more k-points each way in rev-vdW-DF2. Lone atoms' formation energies then moved by a mean 0.01 eV (1% of their mean size) and at most 0.14 eV, in 171 cases. The Bader charges' grid wasn't tested.", "Our DFT code, a second code with its own datasets, differed on the energies between states and tops by a mean 0.02 eV (1% of their mean size) and at most 0.14 eV, in 122 cases, and in r²SCAN+rVV10 by a mean 0.02 eV (1% of their mean size) and at most 0.15 eV, in 122 cases. It didn't repeat the formation energies.", "On lattice sites, a larger slab moved those differences in rev-vdW-DF2 by a mean 0.11 eV (13% of their mean size) and at most 0.53 eV, in 18 cases, and the formation energies by a mean 0.09 eV (5% of their mean size) and at most 0.59 eV, in 20 cases.", "Between the atoms, a larger slab moved those differences in rev-vdW-DF2 by a mean 0.08 eV (4% of their mean size) and at most 0.37 eV, in 9 cases, and the formation energies by a mean 0.05 eV (4% of their mean size) and at most 0.20 eV, in 9 cases.", "With three times the starts, on the same potential, 1 of 119 states and 1 of 15 tops were new or over 0.05 eV lower."], "states": {"on the face": {"formation_energy_eV": {"from": "½ H2, in the gas", "rev-vdW-DF2": -0.48, "RPBE": -0.36, "BEEF-vdW": -0.31, "r²SCAN+rVV10": -0.58, "range": "0.27 eV, 62% of their mean size", "signs": "agree"}, "in_rev-vdW-DF2": {"depth_Å": -1.61, "height_over_the_clean_face's_outermost_atoms_Å": 1.69, "nearest_neighbours_Å": {"Ir": [1.61]}, "bader_charge_e": -0.02, "largest_move_of_a_film_atom_Å": 0.08, "strain_energy_of_the_film_without_its_guests_on_the_structures_mesh_eV": 0.04, "wavenumbers_cm-1": "387 419 2126", "it_and_its_neighbours_Å": "H 0.00 0.00 1.69; Ir 0.00 0.00 0.08"}}, "shallow": {"formation_energy_eV": {"from": "½ H2, in the gas", "rev-vdW-DF2": 1.16, "RPBE": 1.22, "BEEF-vdW": 1.27, "r²SCAN+rVV10": 1.14, "range": "0.13 eV, 11% of their mean size", "signs": "agree"}, "energy_over_that_on_the_face_eV": {"rev-vdW-DF2": 1.65, "RPBE": 1.58, "BEEF-vdW": 1.59, "r²SCAN+rVV10": 1.71, "range": "0.13 eV, 8% of their mean size", "signs": "agree"}, "in_rev-vdW-DF2": {"depth_Å": 1.48, "height_over_the_clean_face's_outermost_atoms_Å": -1.29, "nearest_neighbours_Å": {"Ir": [1.64, 1.87, 1.88, 1.88]}, "bader_charge_e": -0.05, "largest_move_of_a_film_atom_Å": 0.35, "strain_energy_of_the_film_without_its_guests_on_the_structures_mesh_eV": 0.64, "wavenumbers_cm-1": "831 836 1586", "it_and_its_neighbours_Å": "H 0.00 0.00 -1.29; Ir 0.00 0.00 0.35; Ir -1.41 0.81 -2.22; Ir 0.00 -1.63 -2.22; Ir 1.41 0.81 -2.22"}}, "deep": {"formation_energy_eV": {"from": "½ H2, in the gas", "rev-vdW-DF2": 1.04, "RPBE": 1.11, "BEEF-vdW": 1.17, "r²SCAN+rVV10": 1.03, "range": "0.14 eV, 13% of their mean size", "signs": "agree"}, "energy_over_that_on_the_face_eV": {"rev-vdW-DF2": 1.53, "RPBE": 1.47, "BEEF-vdW": 1.49, "r²SCAN+rVV10": 1.61, "range": "0.14 eV, 9% of their mean size", "signs": "agree"}, "in_rev-vdW-DF2": {"depth_Å": 3.37, "height_over_the_clean_face's_outermost_atoms_Å": -3.5, "nearest_neighbours_Å": {"Ir": [1.86, 1.86, 1.87, 2.11, 2.11, 2.11]}, "bader_charge_e": -0.01, "largest_move_of_a_film_atom_Å": 0.06, "strain_energy_of_the_film_without_its_guests_on_the_structures_mesh_eV": 0.16, "wavenumbers_cm-1": "618 644 653", "it_and_its_neighbours_Å": "H 0.00 0.00 -3.50; Ir 1.41 -0.81 -4.41; Ir -1.41 -0.81 -4.41; Ir 0.00 1.63 -4.41; Ir 0.00 -1.61 -2.13; Ir -1.39 0.80 -2.13; Ir 1.39 0.80 -2.13"}}}, "barriers": {"rates": "By transition-state theory for one atom, at kT/h over the highest in free energy of the top and the two states, with no tunnelling or count of equivalent paths. Only that atom vibrates, harmonically and as in rev-vdW-DF2, with modes under 50 cm⁻¹ raised to that. At a top it has the two modes across its own motion.", "°C": [200, 300, 400], "from the face to the shallow state": {"route": "PET-MAD's route has 1 saddle. DFT tried the tops of 2 routes.", "inward": {"barrier_eV": {"rev-vdW-DF2": 1.69, "RPBE": 1.63, "BEEF-vdW": 1.63, "r²SCAN+rVV10": 1.77, "range": "0.14 eV, 8% of their mean size"}, "rev-vdW-DF2_zero_point_change_to_the_top_eV": -0.01, "rev-vdW-DF2_prefactor_at_300_°C_per_s": "5.2e+12", "log10_rate_constant_per_s": {"rev-vdW-DF2": [-5.2, -2.1, 0.1], "RPBE": [-4.5, -1.5, 0.6], "BEEF-vdW": [-4.5, -1.5, 0.6], "r²SCAN+rVV10": [-6.0, -2.7, -0.4], "range": [1.5, 1.2, 1.0]}}, "outward": {"barrier_eV": {"rev-vdW-DF2": 0.04, "RPBE": 0.04, "BEEF-vdW": 0.04, "r²SCAN+rVV10": 0.05, "range": "0.01 eV, of values near zero"}, "rev-vdW-DF2_zero_point_change_to_the_top_eV": -0.03, "rev-vdW-DF2_prefactor_at_300_°C_per_s": "9.8e+12", "log10_rate_constant_per_s": {"rev-vdW-DF2": [12.8, 12.9, 12.9], "RPBE": [12.8, 12.9, 12.9], "BEEF-vdW": [12.8, 12.9, 13.0], "r²SCAN+rVV10": [12.7, 12.8, 12.8], "range": [0.1, 0.1, 0.2]}}, "top_in_rev-vdW-DF2": {"depth_Å": 1.24, "height_over_the_clean_face's_outermost_atoms_Å": -1.2, "nearest_neighbours_Å": {"Ir": [1.63, 1.81, 1.81]}, "bader_charge_e": -0.03, "largest_move_of_a_film_atom_Å": 0.38, "strain_energy_of_the_film_without_its_guests_on_the_structures_mesh_eV": 0.66, "wavenumbers_cm-1": "1075 1706", "it_and_its_neighbours_Å": "H 0.00 0.00 -1.20; Ir 0.41 0.24 0.36; Ir -1.09 1.01 -2.23; Ir 0.33 -1.45 -2.23"}, "minima_on_its_two_sides_in_rev-vdW-DF2": {"outer": {"is": "on the face", "depth_Å": -1.36, "eV_against_the_top_on_the_structures_mesh": -1.64}, "inner": {"is": "shallow", "depth_Å": 1.48, "eV_against_the_top_on_the_structures_mesh": -0.03}}}, "from the shallow state to the deep state": {"route": "PET-MAD's route has 1 saddle.", "inward": {"barrier_eV": {"rev-vdW-DF2": 0.34, "RPBE": 0.33, "BEEF-vdW": 0.33, "r²SCAN+rVV10": 0.37, "range": "0.04 eV, 12% of their mean size"}, "rev-vdW-DF2_zero_point_change_to_the_top_eV": 0.01, "rev-vdW-DF2_prefactor_at_300_°C_per_s": "9.3e+12", "log10_rate_constant_per_s": {"rev-vdW-DF2": [9.2, 9.9, 10.4], "RPBE": [9.3, 10.0, 10.5], "BEEF-vdW": [9.3, 10.0, 10.5], "r²SCAN+rVV10": [8.9, 9.7, 10.2], "range": [0.4, 0.3, 0.3]}}, "outward": {"barrier_eV": {"rev-vdW-DF2": 0.46, "RPBE": 0.44, "BEEF-vdW": 0.43, "r²SCAN+rVV10": 0.47, "range": "0.04 eV, 9% of their mean size"}, "rev-vdW-DF2_zero_point_change_to_the_top_eV": 0.09, "rev-vdW-DF2_prefactor_at_300_°C_per_s": "6.3e+12", "log10_rate_constant_per_s": {"rev-vdW-DF2": [6.9, 7.9, 8.7], "RPBE": [7.1, 8.1, 8.8], "BEEF-vdW": [7.2, 8.2, 8.9], "r²SCAN+rVV10": [6.8, 7.8, 8.6], "range": [0.4, 0.4, 0.3]}}, "top_in_rev-vdW-DF2": {"depth_Å": 2.01, "height_over_the_clean_face's_outermost_atoms_Å": -2.09, "nearest_neighbours_Å": {"Ir": [1.7, 1.7, 1.7, 2.12]}, "bader_charge_e": -0.1, "largest_move_of_a_film_atom_Å": 0.12, "strain_energy_of_the_film_without_its_guests_on_the_structures_mesh_eV": 0.4, "wavenumbers_cm-1": "1682 1696", "it_and_its_neighbours_Å": "H 0.00 0.00 -2.09; Ir -1.47 0.85 -2.18; Ir 0.00 -1.70 -2.18; Ir 1.47 0.85 -2.18; Ir 0.00 0.00 0.04"}, "minima_on_its_two_sides_in_rev-vdW-DF2": {"outer": {"is": "shallow", "depth_Å": 1.48, "eV_against_the_top_on_the_structures_mesh": -0.31}, "inner": {"is": "deep", "depth_Å": 3.38, "eV_against_the_top_on_the_structures_mesh": -0.5}}}}, "run_times": ["rev-vdW-DF2 single points on a crystal at several volumes in VASP (1 atoms): 359 s on 16 vCPUs (AMD EPYC).", "RPBE single points on a crystal at several volumes in VASP (1 atoms): 35 s on 16 vCPUs (AMD EPYC).", "BEEF-vdW single points on a crystal at several volumes in VASP (1 atoms): 226 s on 16 vCPUs (Intel Xeon).", "r²SCAN+rVV10 single points on a crystal at several volumes in VASP (1 atoms): 80 s on 16 vCPUs (AMD EPYC).", "a search with the learned potential PET-MAD, 6 runs (54 to 55 atoms): 14 to 475 s each on 16 vCPUs (AMD EPYC, Intel Xeon).", "rev-vdW-DF2 relaxation of a slab in VASP, with the learned potential PET-MAD choosing the steps, 10 runs (54 to 55 atoms): 606 to 2,616 s each on 16 vCPUs (AMD EPYC, Intel Xeon).", "rev-vdW-DF2 single point on a slab in VASP, with Bader's charges by critic2, 7 runs (54 to 55 atoms): 372 to 574 s each on 16 vCPUs (AMD EPYC).", "RPBE, BEEF-vdW and r²SCAN+rVV10 single points on a slab in VASP, 6 runs (54 to 55 atoms): 1,886 to 2,464 s each on 16 vCPUs (AMD EPYC).", "rev-vdW-DF2 test for spin in VASP (54 atoms): 1,408 s on 16 vCPUs (AMD EPYC).", "rev-vdW-DF2 test for spin, force constants of a guest, and single point without it in VASP, 5 runs (55 atoms): 1,935 to 4,500 s each on 16 vCPUs (AMD EPYC, Intel Xeon).", "rev-vdW-DF2 search for a saddle in VASP, with the learned potential PET-MAD choosing the steps, 3 runs (55 atoms): 1,332 to 1,996 s each on 16 vCPUs (AMD EPYC).", "rev-vdW-DF2 relaxations from a saddle's two sides in VASP, with the learned potential PET-MAD choosing the steps, 2 runs (55 atoms): 3,047 to 3,508 s each on 16 vCPUs (AMD EPYC).", "rev-vdW-DF2 relaxation of a molecule, and its single points in four functionals, in VASP (2 atoms): 132 s on 16 vCPUs (AMD EPYC)."]}